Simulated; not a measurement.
{"formula": "Li2CdGeCl6", "space_group": "R3", "property": "electric field gradients and quadrupole couplings", "method": {"name": "r²SCAN", "program": "dft", "known_error": "In our tests on 74 crystals, 83 quadrupole couplings of various elements lay typically 10% from the measured ones, and within 25% four times in five, though small ones can be far off."}, "notes": ["The gradients are for atoms at rest. Vzz is the tensor's principal value of largest size. A coupling is the size of eQVzz/h, for the isotope's tabulated quadrupole moment Q (Stone, IAEA, INDC(NDS)-0833, 2021). A site's number counts its element's sites in the structure's order.", "The remaining notes are on the crystal's structure and ground state.", "The gap of a halide in r²SCAN is typically 25 to 35% too narrow, by our tests."], "structure": {"cell": {"a": 6.529, "c": 17.929}, "sites": [["Li", "3a", 0, 0, 0], ["Li", "3a", 0, 0, 0.4966], ["Cd", "3a", 0, 0, 0.1943], ["Ge", "3a", 0, 0, 0.6921], ["Cl", "9b", 0.0123, 0.3207, 0.5956], ["Cl", "9b", 0.0143, 0.6494, 0.7629]], "relaxed_in": "r²SCAN", "starting_structure": "a calculated one from the Alexandria database"}, "values": {"sites": {"Li1": {"Vzz_1e21_V_per_m2": 0.007, "asymmetry": 0.0, "isotope": "7Li", "quadrupole_coupling_size_MHz": 0.0067, "highest_NQR_line_MHz": 0.0033}, "Li2": {"Vzz_1e21_V_per_m2": 0.017, "asymmetry": 0.0, "isotope": "7Li", "quadrupole_coupling_size_MHz": 0.017, "highest_NQR_line_MHz": 0.008}, "Cd": {"Vzz_1e21_V_per_m2": 0.89, "asymmetry": 0.0}, "Ge": {"Vzz_1e21_V_per_m2": 0.35, "asymmetry": 0.0, "isotope": "73Ge", "quadrupole_coupling_size_MHz": 1.64, "highest_NQR_line_MHz": 0.273}, "Cl1": {"Vzz_1e21_V_per_m2": 8.93, "asymmetry": 0.5, "Vzz_axis": "at 70° to its shortest bond (to Li)", "isotope": "35Cl", "quadrupole_coupling_size_MHz": 17.6, "highest_NQR_line_MHz": 9.17}, "Cl2": {"Vzz_1e21_V_per_m2": 7.89, "asymmetry": 0.51, "Vzz_axis": "at 69° to its shortest bond (to Li)", "isotope": "35Cl", "quadrupole_coupling_size_MHz": 15.6, "highest_NQR_line_MHz": 8.12}}}, "ground_state": {"method": "r²SCAN", "program": "dft", "energy_above_hull_meV_per_atom": 46, "magnetic_order": "none"}, "notes_on_the_results": {"notes": ["By Löwdin's projections, Cl1's p orbital along the axis of Vzz holds 1.77 electrons, and the two across it 1.92 each on average; Cl2's p orbital along the axis of Vzz holds 1.77 electrons, and the two across it 1.92 each on average. These counts move charge from anions to cations, so they compare only between sites with like neighbours, and to about 0.03 electron. In our tests an imbalance of under 0.2 electron followed the gradient poorly."]}, "run_times": {"this_property": ["r²SCAN single point with electric field gradients (10 atoms, 6×6×6 k-mesh): 16 s on 4 vCPUs (Intel Xeon).", "r²SCAN single point (10 atoms, 6×6×6 k-mesh): 25 s on 4 vCPUs (Intel Xeon).", "Together these used 2.7 vCPU-minutes."]}}